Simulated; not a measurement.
{"material": "amorphous La₂Si₂O₇", "defect": "interstitial Mg", "method": "These results are calculated by density functional theory, in the hybrid HSE06 unless a key names another functional. The film is modelled by 6 periodic cells, with no surface, which were chosen from 8 for a low energy, a wide gap and few dangling bonds. First the learned potential PET-MAD-S 1.6 quenched them from the melt at about 70 K/ps, with springs to keep hot anions from pairing. r²SCAN then aged each by keeping whichever of over 100 local disturbances lowered it, and r²SCAN+rVV10 relaxed it to zero stress. Plain r²SCAN then relaxed its atoms once more. Each site is a random hollow of a cell. The film only relaxes about the defect, and isn't melted or annealed with it, so an impurity that was there during growth may be bonded otherwise. The search can move the defect by a bond or more, and to another place at each charge. Our plane-wave PAW DFT code relaxed each charge at fixed volume and spin, first in r²SCAN (500 eV) from distorted starts and from the neighbouring charges' structures, and then in HSE06 (450 eV) from the best of those, at Γ. Spin–orbit coupling and zero-point motion are left out. Charged cells have Kumagai and Oba's correction, and vertical levels that of Gake et al., both in our own code, with the film's dielectric constants from perturbation theory in r²SCAN, at Γ in one to three of its cells.", "known_error": "In our tests, mostly on vacancies, H and main-group guests in oxides and nitrides, a site's thermodynamic level in HSE06 moved by 0.05 eV in VASP at the same structures (root mean square), by 0.2 in a cell four times as large, and by 0.2 with 60% more starts, which moved a mean of six sites by 0.1. Most hardly moved, and a few by 1 eV or more. Those starts moved HSE06's vertical levels by 0.4 eV, and formation energies in both HSE06 and r²SCAN by 0.2, apart from two sites in Si₃N₄. Where we compared them, HSE06's gaps of such cells lay from about 1.5 eV under measured ones (SiO₂ and AlN) to about 1 over (Nb₂O₅), so whether a level near an edge is in a real film's gap isn't settled.", "check_against_measurements": "In HSE06, eleven vertical levels in amorphous oxides were 0.9 eV from measured absorption, photoemission and detrapping energies (root mean square), which misses our bar of 0.6, though an absorption also has the attraction that these leave out. The error in a change was 1.2 eV, against 2.1 for predicting none. HSE06's thermodynamic levels in two silicate glasses failed against redox potentials in melts: under 80% of pairs were in order, and changes were worse than predicting none. A melt compensates each charge and these cells don't, and the errors follow the defect's charge, by about 1 eV for each unit.", "definitions": "A level is the Fermi level at which two relaxed charges are equal in energy, whatever barrier lies between them. A vertical level keeps the atoms of its first charge, and has no attraction between electron and hole. Each method's edges are its own highest filled and lowest empty levels of the same cell with nothing added. They can be tail states, and they and the film's own traps can lie on the miscoordinated atoms that a fast quench leaves. U is the level at which a charge gains an electron less that at which it loses one. It is given only at sites where every carrier is on or beside the defect, and the spin on the Mg changes in both steps with no bond between anions made or broken, so its mean needn't be the difference of the mean levels. A carrier counts as spread if under about half of it lies in a sphere of 15 atoms' volume. So small a cell can't hold a shallow, hydrogen-like state. A state with no unpaired electron is spin-restricted. Each method has its own state of each charge, which is the lowest that it found, except that one with a spread carrier has to be 0.7 eV lower to count, and one with a carrier trapped elsewhere 0.5 eV. Charges that weren't tried can be lower, as the film itself can trap further carriers. A bond is any contact within 0.45 Å of the covalent radii's sum that no third atom bridges at over 80°. Formation energies have the Fermi level at the method's own valence edge, and exchange atoms with hcp Mg. They leave out what the glass itself gained, where undoing the defect shows a gain. If the Mg held all the change, its formal valence would be the charge. An atom's spin or share is that in its Voronoi cell.", "charges_tried": ["+2", "+1", "0"], "site": "3 of 6", "place_angstrom": [10.56, 2.88, 3.52], "the_host_cells_atoms_by_number_of_bonds_in_r2scan": {"La": {"6": 5, "7": 5, "8": 8, "9": 2}, "O": {"2": 6, "3": 41, "4": 23}, "Si": {"4": 20}}, "structure_before_relaxing_made_from_the_r2scan_host": {"lattice_angstrom": [[11.81, 0.289, 0.08], [0.31, 12.136, 0.123], [0.08, 0.119, 11.095]], "positions_angstrom": {"La1": [2.9, 0.61, 9.01], "La2": [9.07, 11.28, 7.89], "La3": [2.31, 6.81, 6.13], "La4": [4.66, 9.2, 4.37], "La5": [11.25, 7.56, 8.66], "La6": [0.6, 5.82, 1.47], "La7": [6.81, 10.69, 10.8], "La8": [9.57, 10.45, 2.65], "La9": [7.9, 5.48, 3.85], "La10": [0.97, 10.53, 6.26], "La11": [8.56, 6.99, 11.6], "La12": [9.14, 1.71, 4.58], "La13": [5.06, 5.18, 8.79], "La14": [9.19, 1.2, 11.03], "La15": [0.87, 11.96, 1.95], "La16": [0.75, 3.51, 7.18], "La17": [2.43, 9.13, 9.3], "La18": [5.68, 0.38, 2.59], "La19": [8.43, 3.97, 7.58], "La20": [3.41, 3.12, 1.04], "O21": [3.61, 7.03, 4.22], "O22": [7.1, 0.71, 9.63], "O23": [8.94, 7.86, 9.38], "O24": [3.94, 8.6, 0.26], "O25": [1.64, 11.87, 4.22], "O26": [6.65, 7.6, 4.76], "O27": [5.0, 1.09, 6.69], "O28": [6.82, 0.6, 4.6], "O29": [8.92, 9.14, 4.76], "O30": [3.34, 6.92, 8.65], "O31": [2.51, 10.79, 0.04], "O32": [4.67, 9.29, 6.69], "O33": [6.91, 8.97, 8.21], "O34": [2.03, 9.01, 4.79], "O35": [6.86, 9.89, 3.4], "O36": [3.17, 5.23, 2.19], "O37": [11.98, 10.16, 3.12], "O38": [2.94, 4.69, 10.07], "O39": [4.77, 1.83, 10.42], "O40": [10.56, 5.8, 10.9], "O41": [9.24, 3.58, 9.91], "O42": [4.37, 11.6, 4.32], "O43": [10.91, 11.25, 0.69], "O44": [5.34, 5.19, 3.84], "O45": [10.7, 5.78, 3.21], "O46": [1.29, 7.5, 2.7], "O47": [10.44, 9.49, 6.88], "O48": [10.03, 0.85, 8.82], "O49": [5.5, 2.84, 2.14], "O50": [9.65, 4.89, 5.37], "O51": [5.05, 7.22, 2.17], "O52": [1.03, 3.55, 1.19], "O53": [6.73, 11.1, 6.85], "O54": [10.39, 2.67, 6.82], "O55": [5.1, 10.7, 8.98], "O56": [7.32, 4.92, 1.54], "O57": [7.09, 2.51, 0.25], "O58": [8.72, 7.52, 6.82], "O59": [2.34, 10.97, 8.01], "O60": [1.3, 5.56, 8.09], "O61": [6.45, 3.23, 8.85], "O62": [10.83, 12.27, 6.54], "O63": [1.3, 6.91, 10.31], "O64": [0.58, 4.98, 5.29], "O65": [9.18, 10.7, 10.1], "O66": [11.88, 3.7, 9.9], "O67": [11.14, 1.9, 0.81], "O68": [4.91, 10.83, 1.3], "O69": [2.7, 1.45, 5.34], "O70": [0.65, 1.19, 7.76], "O71": [4.4, 5.44, 6.44], "O72": [7.17, 6.17, 8.38], "O73": [11.66, 9.65, 9.78], "O74": [9.96, 8.83, 0.77], "O75": [7.87, 11.76, 1.43], "O76": [10.86, 7.32, 5.41], "O77": [6.65, 8.42, 11.42], "O78": [1.23, 8.38, 7.42], "O79": [2.95, 1.18, 2.58], "O80": [3.14, 2.72, 7.54], "O81": [4.57, 3.16, 5.2], "O82": [2.78, 9.71, 2.43], "O83": [7.78, 1.22, 6.79], "O84": [5.24, 6.3, 10.8], "O85": [10.06, 0.36, 3.17], "O86": [8.05, 2.83, 2.81], "O87": [6.83, 4.41, 5.77], "O88": [8.32, 7.65, 2.77], "O89": [1.84, 1.67, 10.84], "O90": [10.46, 5.19, 8.32], "Si91": [5.71, 10.0, 7.66], "Si92": [2.77, 0.45, 4.03], "Si93": [7.58, 8.55, 3.9], "Si94": [3.86, 2.16, 6.22], "Si95": [6.98, 3.34, 1.68], "Si96": [10.54, 10.11, 10.84], "Si97": [2.23, 5.96, 9.38], "Si98": [3.55, 10.04, 1.01], "Si99": [6.31, 2.08, 9.98], "Si100": [10.89, 1.29, 7.54], "Si101": [7.85, 7.6, 8.21], "Si102": [5.18, 7.51, 0.56], "Si103": [0.5, 2.51, 0.08], "Si104": [10.47, 4.58, 9.84], "Si105": [1.49, 8.96, 3.25], "Si106": [4.2, 6.11, 3.05], "Si107": [10.94, 5.74, 4.8], "Si108": [9.76, 8.39, 5.94], "Si109": [5.27, 4.61, 5.38], "Si110": [6.45, 0.54, 6.17], "Mg111": [10.56, 2.88, 3.52]}}, "gap_in_hse06_ev": 5.94, "gap_in_r2scan_ev": 4.68, "levels": [{"charges": "+2/+1", "above_valence_edge_in_hse06_ev": 4.65, "below_conduction_edge_in_hse06_ev": 1.29, "above_valence_edge_in_r2scan_ev": 3.75}, {"charges": "+1/0", "above_valence_edge_in_hse06_ev": 4.34, "below_conduction_edge_in_hse06_ev": 1.6, "above_valence_edge_in_r2scan_ev": 3.71}, {"charges": "+2/0", "above_valence_edge_in_hse06_ev": 4.49, "below_conduction_edge_in_hse06_ev": 1.45, "above_valence_edge_in_r2scan_ev": 3.73}], "vertical_levels": [{"from_charge": "+1", "to_charge": "+2", "above_valence_edge_in_hse06_ev": 2.79, "below_conduction_edge_in_hse06_ev": 3.15}, {"from_charge": "0", "to_charge": "+1", "above_valence_edge_in_hse06_ev": 3.07, "below_conduction_edge_in_hse06_ev": 2.87}], "u_by_charge_in_hse06_ev": {"+1": -0.31}, "states_in_hse06": [{"charge": "+2", "unpaired_electrons": 0, "lowest_of_the_charges_tried_at_fermi_levels": "below 4.49 eV", "formation_energy_in_r2scan_ev": -6.81, "correction_included_in_hse06_ev": 0.73, "bonds_of_the_added_Mg": "O at 2.00, O at 2.03, O at 2.06, O at 2.06 Å", "unpaired_electrons_tried_in_either_method": [0], "starts": {"HSE06": 1, "r²SCAN": 10}, "largest_force_ev_per_angstrom": 0.011, "relaxed_positions_of_atoms_that_moved_over_0.15_angstrom": {"La2": [9.15, 11.15, 7.79], "La6": [0.87, 5.86, 1.42], "La9": [7.69, 5.65, 3.99], "La20": [3.52, 3.1, 1.16], "O39": [4.75, 2.0, 10.5], "O40": [10.35, 5.27, 11.32], "O41": [9.31, 3.33, 9.76], "O45": [10.82, 5.3, 3.07], "O46": [1.19, 7.48, 2.81], "O47": [10.54, 9.35, 6.72], "O48": [10.03, 0.7, 8.78], "O49": [5.76, 2.81, 2.28], "O50": [9.54, 4.74, 5.24], "O56": [7.45, 4.97, 1.67], "O57": [7.14, 2.66, 0.19], "O67": [10.99, 2.25, 0.95], "O76": [10.56, 7.19, 4.99], "O79": [3.08, 1.27, 2.64], "O81": [4.41, 3.17, 5.22], "O86": [8.5, 2.86, 2.51], "O89": [1.7, 1.54, 10.97], "O90": [10.38, 5.29, 8.54], "Si95": [7.15, 3.36, 1.68], "Si104": [10.44, 4.44, 9.91], "Si107": [10.85, 5.56, 4.69], "Si108": [9.73, 8.32, 5.79], "Mg111": [10.12, 3.89, 1.84]}}, {"charge": "+1", "unpaired_electrons": 1, "carriers": "on or beside the defect", "formation_energy_in_r2scan_ev": -3.06, "correction_included_in_hse06_ev": 0.24, "bonds_of_the_added_Mg": "O at 2.01, O at 2.07, O at 2.21, O at 2.37 Å", "atoms_with_most_spin": [{"atom": "Mg111", "spin": 0.4}, {"atom": "La12", "spin": 0.19, "from_the_added_atom_angstrom": 3.3, "bonds": "O at 2.18, O at 2.57, O at 2.59, O at 2.62, O at 2.68, O at 2.71 Å"}], "unpaired_electrons_tried_in_either_method": [1], "starts": {"HSE06": 3, "r²SCAN": 20}, "largest_force_ev_per_angstrom": 0.032, "relaxed_positions_of_atoms_that_moved_over_0.15_angstrom": {"La1": [2.68, 0.67, 9.05], "La2": [9.18, 11.1, 7.85], "La6": [0.88, 5.89, 1.25], "La9": [7.78, 5.62, 3.95], "La12": [9.2, 1.6, 4.7], "La15": [0.67, 12.04, 2.13], "La17": [2.8, 9.18, 9.1], "La20": [3.45, 3.06, 1.23], "O22": [6.88, 0.79, 9.78], "O29": [8.81, 9.26, 4.81], "O31": [2.56, 10.73, -0.15], "O33": [6.98, 8.87, 8.05], "O38": [2.82, 4.88, 10.29], "O39": [4.69, 2.22, 10.46], "O45": [10.87, 5.4, 3.04], "O47": [10.55, 9.34, 6.72], "O49": [5.75, 2.79, 2.26], "O52": [0.92, 3.55, 1.33], "O55": [5.11, 10.48, 8.96], "O56": [7.4, 4.99, 1.67], "O57": [7.13, 2.7, 0.19], "O58": [8.8, 7.41, 6.74], "O63": [1.32, 7.12, 10.19], "O65": [9.0, 10.77, 10.13], "O67": [10.96, 2.15, 0.9], "O69": [2.71, 1.33, 5.46], "O70": [0.58, 1.27, 7.92], "O73": [11.35, 9.85, 9.49], "O76": [10.63, 7.3, 4.92], "O79": [3.04, 1.25, 2.72], "O83": [7.86, 1.05, 6.88], "O84": [5.38, 6.36, 10.79], "O86": [8.49, 2.87, 2.55], "O89": [1.72, 1.62, 11.02], "Si95": [7.16, 3.37, 1.7], "Si96": [10.43, 10.21, 10.74], "Si99": [6.25, 2.24, 10.02], "Si107": [10.93, 5.66, 4.66], "Si108": [9.74, 8.32, 5.78], "Mg111": [10.61, 3.51, 2.41]}}, {"charge": "0", "unpaired_electrons": 0, "carriers": "on or beside the defect", "lowest_of_the_charges_tried_at_fermi_levels": "above 4.49 eV", "formation_energy_in_r2scan_ev": 0.65, "bonds_of_the_added_Mg": "O at 2.04, O at 2.05, La at 3.42 Å", "other_minima": [{"uncorrected_energy_over_this_in_hse06_ev": 0.12, "unpaired_electrons": 0}, {"uncorrected_energy_over_this_in_hse06_ev": 0.94, "unpaired_electrons": 2, "carriers": "some trapped elsewhere in the film"}], "unpaired_electrons_tried_in_either_method": [0, 2], "starts": {"HSE06": 3, "r²SCAN": 32}, "largest_force_ev_per_angstrom": 0.022, "relaxed_positions_of_atoms_that_moved_over_0.15_angstrom": {"La6": [0.85, 5.91, 1.25], "La15": [0.63, 12.03, 2.2], "O29": [8.79, 9.21, 4.8], "O38": [2.91, 4.86, 10.25], "O39": [4.73, 1.98, 10.42], "O45": [11.17, 5.5, 3.17], "O46": [1.31, 7.59, 2.5], "O50": [9.7, 5.03, 5.29], "O52": [0.91, 3.51, 1.31], "O55": [5.06, 10.52, 8.96], "O63": [1.33, 7.07, 10.2], "O64": [0.6, 5.24, 5.47], "O69": [2.75, 1.32, 5.42], "O70": [0.6, 1.28, 7.91], "O76": [10.76, 7.45, 5.04], "O77": [6.69, 8.51, 11.55], "O84": [5.4, 6.43, 10.76], "O85": [9.97, 0.21, 3.18], "Mg111": [11.67, 3.51, 3.12]}}]}